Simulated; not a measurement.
{"material": "amorphous SiO₂/largely crystalline HfO₂ with an oxide layer of 50% Mg and 50% Th", "family": "dipole layers between amorphous silica and largely crystalline hafnia", "design": {"dopant": "Th", "codopant": "Mg", "share": 50}, "added_cations_1e14_per_cm2": {"Mg": 3.63, "Th": 3.63}, "method": "Learned potentials made this structure. NEP89 quenched the two films, and PET-MAD relaxed them, and then, with every mass set to 25 u, melted the middle of the stack at 5000 K, held it at 3200 K for 4.5 ps, cooled it to 1400 K in 9 ps and then to 100 K, and relaxed it. r²SCAN at 500 eV (PAW, Γ point, dipole correction) then relaxed it for up to 12 steps, towards 0.12 eV/Å. Atoms tagged 0 stayed where the potentials put them, and those tagged 2 moved as one body. The undoped stacks' and crystalline oxides' values were calculated beforehand in the DFT code, with the same PAW files. A threshold shift is the vacuum step of a blank, which is the same stack with a layer of HfO₂, less this stack's.", "check_against_measurements": "This method missed its check: for six elements, differences between mean shifts were 0.32 V off, where 0.25 was allowed and predicting no change gives 0.44. That supports a large change's direction, and not its size. The other quantities are unchecked. No measured shift was compared for Th.", "limits": "There is no silicon channel, gate metal or fixed charge, and the layer was put at the interface by hand. The potentials have no explicit long-range electrostatics. PET-MAD's energies favour large dipoles more than r²SCAN's do, so it probably exaggerates differences between layers. The slab's free faces can set its gap. The melt's height is fixed by an assumed volume for each oxide, which the added thickness mostly repeats.", "note": "This is one small glass. Its step scatters from glass to glass by 0.6 to 1.2 V, depending on the layer, so only the mean of many is a prediction. A state's shares are as the DFT code divides it among the atoms, and another division would give other shares.", "zero_of_the_shifts": "The blank only adds HfO₂ to HfO₂, which should shift nothing, yet its vacuum step lies 0.26 ± 0.05 V from that of the stack with no layer, for an unknown cause. So the zero of these shifts is unsure by about that much, and those from the blank were mostly more negative than the measured ones.", "threshold_shift_of_all_cells_V": {"mean": -0.279, "standard_error": 0.066, "cells": 128, "mean_from_the_stack_with_no_layer": -0.014}, "r2SCAN": {"vacuum_step_hafnia_less_silica_eV": -1.538, "slab_gap_eV": 3.837, "highest_filled_state_shares": {"Si": 0.05, "O": 0.93, "Hf": 0.0, "Th": 0.0, "Mg": 0.02}, "lowest_empty_state_shares": {"Si": 0.0, "O": 0.39, "Hf": 0.61, "Th": 0.0, "Mg": 0.0}, "threshold_shift_V": -0.394, "largest_force_left_eV_per_angstrom": 0.067, "dopants": {"Mg": {"effective_coordination_number": 4.01, "oxygen_bond_angstrom": 2.011, "share_of_its_oxygens_on_Si": 0.6, "share_of_its_oxygens_on_Hf": 0.33}, "Th": {"effective_coordination_number": 5.65, "oxygen_bond_angstrom": 2.352, "share_of_its_oxygens_on_Si": 0.55, "share_of_its_oxygens_on_Hf": 0.5}}, "Si_O_Si_bridges": 38, "oxygens_on_one_Si": 20, "O_O_bonds": 0}, "structure_from_the_learned_potentials": {"cell_angstrom": [10.5, 10.5, 29.0], "elements": "Si O O O O Si Si O O O Si O Si O O Si Si O Si Si O O O O O O O Si O O Si O O O O O O O Si O Si Si O O Si O Si O O O O Si O O O O Si O O O Si O O Si O O Si O O Si Si Si O Hf Hf O O O O O O O O Hf O Hf O O O O O Hf O Hf O Hf O O O O O Hf Hf O O Hf Hf O O O O O Hf Hf O O O O Hf Hf O O O O Hf Hf O O O O Hf Hf O O Hf Hf O Hf Hf O O O Hf O O O Th O Th O Mg O Mg Mg O O O O O O Th Th O Mg", "tags": "00000101101101110010101010110010110000110110010101101101111000011010010022122212111111222121212112212111221211122211112212211211122222211221221111111111111111111111", "positions_angstrom": [[2.89, 8.423, 5.872], [7.888, 6.806, 6.221], [8.286, 2.009, 7.199], [9.665, 8.575, 5.724], [4.387, 8.602, 5.297], [1.236, 2.932, 12.336], [6.776, 9.222, 8.754], [4.317, 3.696, 9.977], [4.013, 5.31, 14.087], [8.072, 8.752, 7.89], [2.231, 1.608, 14.885], [8.183, 4.693, 10.889], [1.938, 3.24, 6.939], [7.468, 0.017, 9.536], [1.848, 4.969, 15.576], [9.315, 5.189, 9.931], [1.843, 8.073, 8.414], [3.144, 2.26, 6.46], [6.488, 7.394, 11.234], [1.388, 6.0, 6.414], [6.077, 2.077, 10.6], [4.971, 0.527, 5.707], [3.97, 9.36, 11.646], [1.742, 9.541, 5.515], [5.847, 5.965, 11.012], [8.966, 5.626, 8.409], [8.057, 7.446, 11.436], [8.758, 4.642, 16.648], [0.643, 9.047, 7.872], [0.4, 2.81, 6.635], [0.801, 2.747, 9.444], [2.182, 4.626, 6.177], [1.88, 8.39, 12.777], [2.431, 4.024, 12.322], [7.006, 9.18, 5.462], [5.868, 2.868, 6.152], [1.496, 6.551, 7.946], [10.315, 5.756, 6.117], [2.85, 8.174, 11.494], [6.178, 8.253, 9.87], [8.16, 8.385, 6.296], [7.117, 0.894, 10.914], [8.567, 1.445, 11.336], [10.125, 0.452, 6.245], [8.85, 5.644, 6.785], [1.209, 2.095, 10.86], [0.329, 9.528, 6.334], [2.173, 8.307, 9.977], [4.987, 1.571, 8.211], [10.225, 3.859, 9.638], [10.237, 6.421, 10.57], [9.874, 1.693, 7.216], [10.146, 7.182, 13.129], [6.421, 10.406, 11.926], [2.157, 7.042, 5.437], [3.223, 6.595, 11.748], [5.276, 9.509, 12.638], [6.863, 3.409, 13.317], [10.414, 3.733, 12.698], [5.635, 9.435, 7.627], [4.702, 1.822, 6.618], [6.578, 3.609, 8.513], [3.113, 8.473, 7.489], [9.635, 7.533, 11.62], [5.859, 7.994, 12.61], [1.97, 3.516, 8.524], [7.084, 3.134, 14.895], [10.328, 1.296, 8.701], [8.047, 4.34, 6.321], [5.409, 2.775, 9.286], [7.188, 3.207, 7.043], [5.518, 9.542, 6.014], [3.402, 2.032, 21.875], [10.401, 0.562, 23.268], [2.422, 9.206, 16.459], [6.897, 2.032, 21.88], [5.147, 4.519, 23.645], [5.152, 6.96, 23.696], [4.526, 8.917, 16.538], [5.153, 9.769, 23.641], [1.553, 5.56, 19.062], [0.706, 10.042, 17.375], [6.879, 8.456, 17.949], [3.084, 9.735, 19.581], [3.61, 2.43, 15.147], [10.398, 4.333, 19.367], [10.398, 4.56, 21.688], [10.396, 7.283, 21.883], [10.407, 9.811, 21.684], [7.278, 1.56, 15.365], [1.654, 9.766, 23.639], [10.488, 9.196, 19.147], [3.399, 4.56, 21.69], [3.428, 4.657, 19.546], [10.4, 2.034, 21.882], [8.294, 7.029, 18.278], [1.434, 0.554, 19.681], [3.4, 7.281, 21.885], [8.648, 4.519, 23.644], [8.635, 8.452, 19.943], [6.904, 7.279, 21.877], [3.931, 4.389, 15.853], [7.03, 9.88, 19.347], [10.309, 7.564, 17.981], [1.654, 1.708, 23.692], [3.402, 0.562, 23.266], [4.903, 7.419, 18.138], [8.646, 6.964, 23.703], [5.21, 3.568, 19.973], [7.952, 3.75, 17.749], [8.75, 3.07, 20.142], [3.406, 9.806, 21.685], [6.9, 5.813, 23.272], [8.648, 3.149, 22.17], [3.316, 0.434, 17.871], [1.579, 8.523, 20.165], [1.618, 7.611, 15.604], [8.8, 5.6, 19.614], [6.899, 0.564, 23.271], [8.649, 8.399, 22.168], [6.354, 0.652, 18.055], [1.647, 4.516, 23.644], [8.654, 9.772, 23.636], [5.067, 9.009, 19.775], [1.465, 6.224, 17.133], [1.649, 8.397, 22.168], [10.286, 4.871, 17.287], [2.691, 0.075, 15.063], [2.84, 8.206, 18.189], [5.148, 1.712, 23.698], [5.149, 3.151, 22.17], [5.153, 8.397, 22.169], [1.644, 6.958, 23.698], [6.9, 9.809, 21.687], [10.395, 5.812, 23.273], [7.066, 4.306, 19.484], [1.696, 3.235, 20.026], [1.65, 3.15, 22.168], [3.397, 5.811, 23.275], [10.026, 9.115, 11.414], [8.648, 1.712, 23.697], [6.901, 4.557, 21.689], [1.938, 1.96, 18.167], [6.47, 5.992, 18.545], [3.708, 5.989, 17.132], [3.256, 3.445, 17.819], [1.693, 6.063, 13.518], [10.479, 2.471, 18.304], [4.741, 4.513, 12.036], [1.215, 1.974, 16.121], [9.636, 0.127, 10.276], [1.574, 1.763, 13.422], [10.044, 1.461, 19.97], [8.547, 3.35, 12.175], [9.964, 10.366, 14.815], [8.998, 0.194, 18.878], [8.629, 3.714, 15.308], [5.867, 3.771, 15.772], [5.134, 10.144, 14.084], [8.267, 6.156, 16.468], [9.502, 1.049, 16.405], [5.213, 0.539, 16.094], [4.253, 6.378, 19.692], [0.21, 9.221, 13.397]]}, "structure_after_r2SCAN": {"cell_angstrom": [10.5, 10.5, 29.0], "elements": "Si O O O O Si Si O O O Si O Si O O Si Si O Si Si O O O O O O O Si O O Si O O O O O O O Si O Si Si O O Si O Si O O O O Si O O O O Si O O O Si O O Si O O Si O O Si Si Si O Hf Hf O O O O O O O O Hf O Hf O O O O O Hf O Hf O Hf O O O O O Hf Hf O O Hf Hf O O O O O Hf Hf O O O O Hf Hf O O O O Hf Hf O O O O Hf Hf O O Hf Hf O Hf Hf O O O Hf O O O Th O Th O Mg O Mg Mg O O O O O O Th Th O Mg", "tags": "00000101101101110010101010110010110000110110010101101101111000011010010022122212111111222121212112212111221211122211112212211211122222211221221111111111111111111111", "positions_angstrom": [[2.89, 8.423, 5.872], [7.888, 6.806, 6.221], [8.286, 2.009, 7.199], [9.665, 8.575, 5.724], [4.387, 8.602, 5.297], [1.12, 2.75, 12.254], [6.776, 9.222, 8.754], [4.27, 3.64, 9.924], [3.684, 5.147, 14.048], [8.072, 8.752, 7.89], [1.835, 1.236, 14.724], [8.23, 4.667, 10.919], [1.938, 3.24, 6.939], [7.452, -0.027, 9.6], [1.45, 4.616, 15.37], [9.331, 5.136, 9.911], [1.843, 8.073, 8.414], [3.144, 2.26, 6.46], [6.524, 7.274, 11.016], [1.388, 6.0, 6.414], [6.086, 2.063, 10.57], [4.971, 0.527, 5.707], [3.974, 9.055, 11.657], [1.742, 9.541, 5.515], [5.835, 5.864, 10.874], [8.966, 5.626, 8.409], [8.111, 7.382, 10.883], [8.342, 4.245, 16.406], [0.643, 9.047, 7.872], [0.4, 2.81, 6.635], [0.778, 2.704, 9.38], [2.182, 4.626, 6.177], [1.758, 8.13, 12.697], [2.389, 3.728, 12.282], [7.006, 9.18, 5.462], [5.868, 2.868, 6.152], [1.496, 6.551, 7.946], [10.315, 5.756, 6.117], [2.791, 7.958, 11.464], [6.053, 8.24, 9.786], [8.16, 8.385, 6.296], [7.056, 0.853, 10.964], [8.504, 1.382, 11.427], [10.125, 0.452, 6.245], [8.85, 5.644, 6.785], [1.104, 1.971, 10.778], [0.329, 9.528, 6.334], [2.147, 8.248, 9.974], [4.987, 1.571, 8.211], [10.176, 3.787, 9.558], [10.361, 6.291, 10.554], [9.874, 1.693, 7.216], [9.897, 7.107, 12.988], [6.251, 10.423, 11.961], [2.157, 7.042, 5.437], [3.125, 6.366, 11.646], [5.297, 9.272, 12.585], [6.583, 3.181, 13.137], [10.377, 3.688, 12.624], [5.635, 9.435, 7.627], [4.702, 1.822, 6.618], [6.578, 3.609, 8.513], [3.113, 8.473, 7.489], [9.609, 7.472, 11.432], [6.117, 7.877, 12.476], [1.97, 3.516, 8.524], [6.686, 2.769, 14.694], [10.328, 1.296, 8.701], [8.047, 4.34, 6.321], [5.414, 2.763, 9.272], [7.188, 3.207, 7.043], [5.518, 9.542, 6.014], [2.866, 1.574, 21.608], [9.865, 0.104, 23.002], [1.962, 8.837, 16.245], [6.361, 1.574, 21.613], [4.61, 4.061, 23.378], [4.616, 6.502, 23.429], [4.042, 8.542, 16.384], [4.617, 9.311, 23.374], [1.064, 5.136, 18.854], [0.223, 9.611, 17.147], [6.396, 8.057, 17.709], [2.556, 9.277, 19.336], [3.213, 2.048, 14.99], [9.899, 3.918, 19.121], [9.862, 4.102, 21.421], [9.86, 6.825, 21.616], [9.871, 9.353, 21.417], [6.842, 1.202, 15.164], [1.118, 9.308, 23.372], [9.973, 8.779, 18.905], [2.863, 4.102, 21.423], [2.964, 4.293, 19.281], [9.863, 1.576, 21.615], [7.795, 6.607, 18.01], [0.905, 0.105, 19.456], [2.864, 6.823, 21.619], [8.111, 4.061, 23.377], [8.121, 8.009, 19.695], [6.368, 6.821, 21.61], [3.49, 4.024, 15.664], [6.535, 9.448, 19.138], [9.813, 7.137, 17.738], [1.118, 1.25, 23.425], [2.866, 0.104, 23.0], [4.44, 7.018, 17.928], [8.11, 6.506, 23.436], [4.706, 3.139, 19.709], [7.515, 3.349, 17.485], [8.22, 2.633, 19.877], [2.87, 9.348, 21.418], [6.364, 5.355, 23.005], [8.112, 2.691, 21.904], [2.814, 0.015, 17.675], [1.051, 8.065, 19.902], [1.189, 7.236, 15.394], [8.289, 5.174, 19.356], [6.363, 0.106, 23.004], [8.113, 7.941, 21.901], [5.869, 0.297, 17.932], [1.111, 4.058, 23.377], [8.118, 9.314, 23.369], [4.552, 8.586, 19.525], [1.008, 5.866, 16.944], [1.113, 7.939, 21.901], [9.849, 4.481, 17.052], [2.282, -0.312, 14.815], [2.315, 7.742, 17.939], [4.611, 1.254, 23.431], [4.613, 2.693, 21.903], [4.617, 7.939, 21.902], [1.107, 6.5, 23.431], [6.364, 9.351, 21.42], [9.859, 5.354, 23.007], [6.564, 3.874, 19.208], [1.185, 2.797, 19.775], [1.114, 2.692, 21.901], [2.861, 5.353, 23.008], [10.028, 9.05, 11.283], [8.112, 1.254, 23.43], [6.365, 4.099, 21.422], [1.47, 1.56, 17.986], [5.988, 5.556, 18.241], [3.244, 5.514, 17.055], [2.805, 3.008, 17.606], [1.405, 5.799, 13.339], [9.986, 2.06, 18.059], [4.622, 4.485, 11.964], [0.818, 1.576, 15.951], [9.629, 0.163, 10.307], [1.219, 1.477, 13.259], [9.522, 1.042, 19.697], [8.441, 3.3, 12.199], [9.669, 10.147, 14.565], [8.487, -0.238, 18.628], [8.273, 3.288, 15.08], [5.45, 3.395, 15.541], [5.009, 9.707, 14.079], [7.813, 5.737, 16.194], [9.056, 0.69, 16.187], [4.774, 0.191, 15.977], [3.852, 5.98, 19.522], [0.097, 9.05, 13.266]]}, "run_times": ["melt and quench of 2 cells with the learned potential PET-MAD, 64 runs (164 atoms): 2,047 to 6,307 s each on 4 vCPUs (AMD EPYC, Intel Xeon).", "r²SCAN relaxation, 128 runs (164 atoms): 174 to 1,179 s each on 16 vCPUs (AMD EPYC, Intel Xeon).", "HSE06 single point, 4 runs (164 atoms): 700 to 747 s each on 16 vCPUs (AMD EPYC)."]}